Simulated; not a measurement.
{"formula": "CoGaBrCl4", "space_group": "P-1", "property": "Bader charges", "method": {"name": "r²SCAN+U+rVV10 (U = 2.3 eV on Co), with Bader's analysis of the density", "program": "our DFT code", "known_error": "In our tests on over 100 crystals, our DFT code's and VASP's mean charges of an element differed by 0.01 e in the median, and by about 0.3 e at most, in perchlorates, where our DFT code's match a calculation with all the electrons."}, "notes": ["A Bader charge is not an oxidation state: in a salt it's usually smaller, and in an alloy it also counts how the atoms share the space.", "Our own script averages the atoms' charges, and gives any maximum of the density on a bond between two like atoms of a non-metal or metalloid to those atoms.", "The remaining notes are on the crystal's structure and ground state.", "In our tests on five chlorides and bromides, the gap in r²SCAN with a U was up to 1.5 eV too narrow.", "r²SCAN+U+rVV10 can choose the wrong magnetic order, or give one to a crystal that really has none.", "With a U, an order of the d orbitals can distort a crystal far more than it really does."], "structure": {"cell": {"a": 6.748, "b": 6.807, "c": 9.732, "alpha": 71.33, "beta": 72.33, "gamma": 62.59}, "sites": [["Co", "2i", 0.0294, 0.4914, 0.1588], ["Ga", "2i", 0.4432, 0.8708, 0.3157], ["Br", "2i", 0.0935, 0.7302, 0.9206], ["Cl", "2i", 0.1827, 0.2649, 0.6788], ["Cl", "2i", 0.2714, 0.7777, 0.5333], ["Cl", "2i", 0.345, 0.2484, 0.2681], ["Cl", "2i", 0.4123, 0.7714, 0.1391]], "relaxed_in": "r²SCAN+U+rVV10 (U = 2.3 eV on Co)", "starting_structure": "a calculated one from the Alexandria database"}, "values": {"mean_charges_e": {"Co": 1.17, "Ga": 1.65, "Br": -0.5, "Cl": -0.58}, "mean_basin_volumes_Å3": {"Co": 13.0, "Ga": 11.1, "Br": 33.9, "Cl": 31.5}}, "ground_state": {"method": "r²SCAN+U+rVV10", "program": "our DFT code", "energy_above_hull_meV_per_atom": 50, "magnetic_order": "antiferromagnetic"}, "notes_on_the_results": {"notes": ["The remaining notes are on the crystal's structure and ground state.", "The crystal's relaxation began in space group C2/m with 14 atoms in the primitive cell, and didn't keep that symmetry."]}, "run_times": {"this_property": ["Our DFT code, r²SCAN+U+rVV10 single point with Bader charges (28 atoms, 64 k-points, spin-polarised): 3.1 min on 16 vCPUs (Intel Xeon)."]}}